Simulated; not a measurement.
{"formula": "Fe2B2O5", "space_group": "P-1", "property": "relaxed structure and ground state", "method": {"name": "r²SCAN", "program": "dft", "in_general": "The crystal is relaxed with density functional theory in a plane-wave PAW code, using r²SCAN, a meta-GGA functional, with spin. DFT starts from a learned potential's guess (PET-MAD or PET-OMat) where that lies near the starting structure, and from the starting structure too where the guess goes far. A few collinear magnetic orders are tried wherever a moment survives, and the relaxation keeps the starting symmetry unless such an order lowers it. All this is at 0 K, for perfectly ordered crystals, without zero-point energy, spin–orbit coupling, a Hubbard U or long-range dispersion forces."}, "values": {"volume_Å3_per_atom": 9.99, "density_g_per_cm3": 3.94, "formation_energy_eV_per_atom": -1.992, "cohesive_energy_eV_per_atom": 5.98, "band_gap_eV": 0.77, "least_direct_gap_eV": 0.78, "magnetic_order": "antiferromagnetic", "net_spin_moment_μB_per_formula_unit": 0.0, "largest_atomic_spin_moment_μB": 3.38}, "structure": {"cell": {"a": 3.254, "b": 6.124, "c": 9.314, "alpha": 104.24, "beta": 90.38, "gamma": 91.63}, "sites": [["Fe", "2i", 0.2386, 0.3618, 0.0996], ["Fe", "2i", 0.2663, 0.7896, 0.6374], ["B", "2i", 0.3029, 0.3199, 0.6454], ["B", "2i", 0.3378, 0.8752, 0.1681], ["O", "2i", 0.2158, 0.0873, 0.1776], ["O", "2i", 0.2322, 0.2713, 0.4981], ["O", "2i", 0.2585, 0.5268, 0.7391], ["O", "2i", 0.2584, 0.6888, 0.0566], ["O", "2i", 0.435, 0.1406, 0.7039]], "relaxed_in": "r²SCAN", "starting_structure": "a calculated one from the Materials Project", "before_relaxation": {"space_group": "P-1", "cell": {"a": 3.212, "b": 6.18, "c": 9.302, "alpha": 104.31, "beta": 90.26, "gamma": 91.57}, "sites": [["Fe", "2i", 0.241, 0.363, 0.1009], ["Fe", "2i", 0.2489, 0.7955, 0.6412], ["B", "2i", 0.3022, 0.3229, 0.6447], ["B", "2i", 0.3427, 0.8731, 0.1682], ["O", "2i", 0.2337, 0.0867, 0.178], ["O", "2i", 0.2376, 0.2768, 0.4969], ["O", "2i", 0.2536, 0.527, 0.7396], ["O", "2i", 0.2562, 0.6892, 0.0566], ["O", "2i", 0.4327, 0.1441, 0.703]]}}, "notes_on_the_results": {"notes": ["Relaxed Fe₂B₂O₅: space group P-1, 18 atoms in the primitive cell, 9.99 Å³ per atom, 3.94 g/cm³", "Neighbours: Fe1 and Fe2 have 6 O at 1.99 to 2.37 Å. B1 and B2 have 3 O at 1.35 to 1.42 Å. O1 has 1 B at 1.35 Å and 3 Fe (1 at 1.99, 1 at 2.34 and 1 at 2.37 Å). O2 has 1 B at 1.35 Å and 2 Fe at 2.02 and 2.06 Å. O3 and O4 have 1 B at 1.36 Å and 3 Fe at 2.06 to 2.22 Å. O5 has 2 B at 1.42 Å (135° apart) and 1 Fe at 2.14 Å. The shortest Fe–Fe distance is 3.22 Å.", "Formation energy: −1.992 eV per atom, from ferromagnetic bcc Fe (space group Im-3m), α-rhombohedral B (space group R-3m) and O₂ molecules.", "Magnetism: antiferromagnetic, with no net moment. Spins are parallel out to 3.26 Å, and opposed in all of the Fe2–Fe2 pairs at 4.16 Å and in none at 4.31 Å. The spins form alternating (011) layers, 4.5 Å apart. The moments within atomic spheres, whose radii are about 0.4 of each atom's shortest bond and so grow with it, are Fe1 ±3.38, Fe2 ±3.37, O1 ±0.08, O2 ±0.06, O3 ±0.08, O4 ±0.08 μB.", "This is the lowest state found from 35 collinear starts. On the structure relaxed from parallel spins, rougher runs with fewer k-points give the states these energies in meV per Fe, by the share of pairs that are opposed: this order (none of Fe1–Fe1 at 3.22 Å, none of Fe1–Fe2 at 3.26 Å, all of Fe2–Fe2 at 4.16 Å and none at 4.31 Å), −6.7; none of Fe1–Fe1 at 3.22 Å, none of Fe1–Fe2 at 3.26 Å, none of Fe2–Fe2 at 4.16 Å and all at 4.31 Å, −3.9; none of Fe1–Fe1 at 3.22 Å, none of Fe1–Fe2 at 3.26 Å, all of Fe2–Fe2 at 4.16 Å and all at 4.31 Å, −3.3; all of Fe1–Fe1 at 3.22 Å, none of Fe1–Fe2 at 3.26 Å, all of Fe2–Fe2 at 4.16 Å and none at 4.31 Å, −3.1; parallel, 0. With the full k-points, and relaxed only where that promised a gain, this state lies 6.7 meV per Fe below parallel spins. Relaxing this order promised next to no gain, so its structure is the one to which the parallel start relaxed. The list leaves out further states, from −1.7 up.", "Band gap (r²SCAN): 0.77 eV, indirect. The least direct gap is 0.78 eV. That is in the zone of the magnetic cell, which is twice as large as the crystal's primitive cell and folds its bands."]}, "run_times": {"this_calculation": ["The learned potential PET-OMat, first guess at the structure, which DFT may not use (18 atoms): 10 s on 4 vCPUs (AMD EPYC).", "r²SCAN single point, 20 runs (spin-polarised): from 9 s (36 atoms, 40 k-points, light settings) to 24 s (18 atoms, 216 k-points) on 16 vCPUs, summing to 4.9 min.", "r²SCAN single point, 20 runs: from 5 s (18 atoms, 80 k-points, light settings) to 2.0 min (36 atoms, 120 k-points, spin-polarised) on 4 vCPUs, summing to 15 min.", "r²SCAN single point, 4 runs (36 atoms, spin-polarised, light settings): from 3 s (45 k-points) to 4 s (40 k-points) on one H100 GPU, summing to 13 s.", "r²SCAN relaxation (18 atoms, 108 k-points, spin-polarised, 10 steps): 51 s on 16 vCPUs (AMD EPYC).", "r²SCAN single point with band energies, 2 runs (36 atoms, 120 k-points, spin-polarised): 63 s (bands at 38 k-points) and 76 s (bands at 194 k-points) on 16 vCPUs (AMD EPYC).", "Together these used 3.2 vCPU-hours and 13 s of an H100."]}}